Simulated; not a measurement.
{"formula": "PdGa", "space_group": "P2_13", "property": "sound speeds, the Debye temperature, and rough estimates of the thermal conductivity", "method": {"name": "Christoffel's equation for sound, starting from the crystal as relaxed in r²SCAN", "program": "dft", "run_in": "r²SCAN", "by_quantity": ["Debye temperature, longitudinal speed of sound, transverse speed of sound: r²SCAN, from the elastic constants"], "in_general": "The elastic constants, from strained cells in the ground state's own method, give the speeds and the Debye temperature. Cahill's model gives the conductivity of a glass, and Slack's formula a rough one for the crystal, with no scattering calculated and the anharmonicity guessed from Poisson's ratio. In our test on 51 measured crystals, with r²SCAN's elastic constants, Slack's was typically off by a factor of 2.6, either way. The ground state's own program gives the stresses. Our own scripts fit the elastic constants to them, and apply the published formulas."}, "structure": {"cell": {"a": 4.905}, "sites": [["Pd", "4a", 0.3581, 0.3581, 0.3581], ["Ga", "4a", 0.6571, 0.6571, 0.6571]], "relaxed_in": "r²SCAN", "starting_structure": "a measured one from the Crystallography Open Database"}, "values": {"longitudinal_sound_speed_of_a_polycrystal_in_km/s": 4.75, "shear_sound_speed_of_a_polycrystal_in_km/s": 2.39, "Debye_mean_of_the_sound_speeds_in_km/s": 2.68, "highest_sound_speed_in_any_direction_in_km/s": 4.79, "lowest_sound_speed_in_any_direction_in_km/s": 2.34, "acoustic_impedance_of_a_polycrystal_in_MRayl": 47.1, "Debye_temperature_from_the_elastic_constants_in_K": 325, "least_lattice_thermal_conductivity_at_300_K_by_Cahill's_model_in_W/(m_K)": 0.8, "lattice_thermal_conductivity_at_300_K_by_Slack's_formula_in_W/(m_K)": null}, "notes_on_the_results": {"notes": ["Sound, from the elastic constants by the DFT code's r²SCAN: in a polycrystal 4.75 km/s lengthwise and 2.39 in shear, from a bulk modulus of 148 GPa, a shear modulus of 56.5 GPa and a density of 9.92 g/cm³. Its acoustic impedance is 47.1 MRayl.", "The three waves' speeds in km/s are 4.79, 2.34 and 2.34 along a. Over all directions they range from 2.34 to 4.79.", "Debye temperature: 325 K, from a mean speed of 2.68 km/s, which is over the single crystal's directions and weights the slowest waves most.", "Cahill's model gives 0.80 W/(m K) at 300 K for the conductivity that its lattice would have as a glass, which is roughly the least that it could have.", "In r²SCAN it is a metal, whose electrons carry and scatter heat, so Slack's estimate is left out."]}, "run_times": {"this_calculation": ["r²SCAN relaxation in a fixed cell for the elastic constants, 2 runs (8 atoms, 14×14×14 k-mesh, 4 steps): 3.0 min each on 16 vCPUs (AMD EPYC)."]}}